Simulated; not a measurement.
{"formula": "CaSb10O10S6", "space_group": "C2/c", "property": "spin–orbit splittings at the band edges", "method": {"name": "r²SCAN with spin–orbit coupling", "program": "dft", "known_error": "In our tests on 11 semiconductors with no atom heavier than tellurium, r²SCAN's split-off energies were typically 5% under the measured ones (in Carrier and Wei, arXiv:cond-mat/0403409), while its gaps are usually too narrow, and its spin splittings have had only one test against measurement (Sakano et al., arXiv:1205.3005)."}, "notes": ["The bands, and so the gap, were made self-consistent with spin–orbit coupling, with no atom moved.", "The crystal has an inversion, which with time reversal keeps every level twofold, so no band's spins are split.", "Coordinates of k are in the reciprocal axes of the conventional cell.", "The remaining notes are on the crystal's structure and ground state.", "The gap in r²SCAN is typically 20 to 30% too narrow, by our tests."], "values": {"r²SCAN_gap_without_the_coupling_eV": 2.03, "r²SCAN_gap_with_the_coupling_eV": 1.98, "valence_top_at": "near k = (0.72, 0.45, −0.09)", "conduction_bottom_at": "near k = (0.02, 0.4, 0.48)", "valence_spin_splitting_meV": 0, "valence_spin_splitting_coefficient_α_eV_Å": 0, "conduction_spin_splitting_meV": 0, "conduction_spin_splitting_coefficient_α_eV_Å": 0}, "structure": {"cell": {"a": 25.599, "b": 5.721, "c": 17.142, "beta": 117.58}, "sites": [["Ca", "4e", 0, 0.0513, 0.25], ["Sb", "8f", 0.0484, 0.4932, 0.9096], ["Sb", "8f", 0.0601, 0.056, 0.0836], ["Sb", "8f", 0.097, 0.3885, 0.7501], ["Sb", "8f", 0.1638, 0.1131, 0.4503], ["Sb", "8f", 0.2261, 0.4095, 0.1324], ["O", "8f", 0.0242, 0.1698, 0.4815], ["O", "8f", 0.0298, 0.3844, 0.1796], ["O", "8f", 0.0438, 0.1439, 0.6637], ["O", "8f", 0.0615, 0.2808, 0.8251], ["O", "8f", 0.0824, 0.2451, 0.3717], ["S", "8f", 0.1723, 0.0722, 0.3119], ["S", "8f", 0.1751, 0.2533, 0.6417], ["S", "8f", 0.2043, 0.4836, 0.9742]], "relaxed_in": "r²SCAN", "starting_structure": "a measured one from the Crystallography Open Database"}, "ground_state": {"method": "r²SCAN", "program": "dft", "energy_above_hull_meV_per_atom": 0, "magnetic_order": "none"}, "notes_on_the_results": {"notes": ["Without the coupling, neither edge is a threefold level that lies clear of the other bands, so no split-off energy is given."]}, "run_times": {"this_property": ["r²SCAN+SOC single point with band energies (54 atoms, 12 k-points, with a search for the band edges over many further k-points): 2.2 min on 16 vCPUs (AMD EPYC)."]}}